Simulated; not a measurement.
{"material": "amorphous Ta₆₁Hf₃₉ oxide", "family": "amorphous high-κ oxides", "design": {"base": "Ta", "second": "Hf", "second_percent": 39, "third": null, "third_percent": 0, "fourth": null, "fourth_percent": 0, "nitrogen": 0}, "nominal_atomic_percent": {"Hf": 11.8, "O": 69.74, "Ta": 18.46}, "method": "One cell of this glass, which learned potentials quenched from the melt and DFT then relaxed. One cell's values scatter about the glass's. Springs kept the hot anions from pairing. So fast a quench leaves more disorder than a real glass has, and the composition may really crystallise or unmix. VASP then calculated the cells in r²SCAN+rVV10 at one k-point, without spin. A cell counts as relaxed if no force is over 0.15 eV/Å. A learned potential proposes how the ions follow a strain or a field, and directions in which it slides are pinned. That can leave one cell's modulus a fifth too high. The moduli are Voigt's averages, an upper bound. Neighbours are counted within 1.32 times the cation's usual distance to its three nearest anions, and their means are over the cations. The mean bond length averages each kind of bond's median. The formation energy is from the elements' crystals and molecules, whose runs had their own cutoff and k-meshes, with no correction. The electrons' responses are plain r²SCAN's. The spectrum is of independent electrons on a finer mesh, with the empty bands raised by HSE06's shift. Tauc's line is fitted where α is 30,000 to 200,000 per cm, and no gap is given where it ends well below the cells' lowest transitions. The index is at 633 nm, from ε∞ in a finite field, with that spectrum's dispersion.", "check_against_measurements": {"summary": "Against measurements on dense films and bulk glasses of oxides and oxynitrides, this method's mean error, and its root-mean-square error in a change, were: density 1% low and 5% (45 cases); Young's modulus 18% low and 21% (29 cases); index 1% high and 3% (34 cases); dielectric constant κ 3% low and 37% (76 cases); Tauc gap 13% low and 23% (31 cases, and 1 with no value). Over amorphous materials of all sorts, they were 1% high and 2% for 50 bond lengths, and 1% high and 13% for 53 coordination numbers. No formation energy or thermal conductivity was compared.", "properties": {"density": {"bar": "met", "least_change_taken_as_resolved": "12%"}, "Young's modulus": {"bar": "missed, with an error in a change of 21% (23% among films), against a bar of 11% and 64% for predicting no change", "least_change_taken_as_resolved": "26%"}, "refractive index": {"bar": "missed, with an error in a change of 4.1% among films, against a bar of 3.5% and 19% for predicting no change", "least_change_taken_as_resolved": "7%"}, "dielectric constant κ": {"bar": "missed, with an error in a change of 37% (45% among films), against a bar of 15% and 90% for predicting no change", "least_change_taken_as_resolved": "57%"}, "Tauc gap": {"bar": "missed, with an error in a change of 23%, against a bar of 9% and 39% for predicting no change", "least_change_taken_as_resolved": "26%"}, "mean bond length": {"bar": "missed, with an error in a change of 2.7% among films, against a bar of 2% and 22% for predicting no change", "least_change_taken_as_resolved": "4%"}, "mean coordination number": {"bar": "missed, with an error in a change of 13% (15% among films), against a bar of 10% and 69% for predicting no change", "least_change_taken_as_resolved": "17%"}}}, "atoms_in_the_cell": {"Hf": 11, "O": 67, "Ta": 18}, "density_g_per_cm3": 7.583, "youngs_modulus_gpa": 99.633, "mean_coordination": 5.724, "mean_bond_length_angstrom": 2.009, "formation_energy_ev_per_atom": -3.24, "static_dielectric_constant": 14.323, "refractive_index": 2.021, "tauc_gap_ev": 4.653, "bulk_modulus_gpa": 76.697, "shear_modulus_gpa": 38.813, "electronic_dielectric_constant": 3.94, "hse06_gap_between_levels_at_gamma_ev": 4.605, "failures": [], "structure_from_the_learned_potential": {"cubic_cell_side_angstrom": 11.193, "positions_angstrom": {"Hf": [[8.246, 7.156, 9.075], [6.799, 5.275, 3.807], [7.411, 1.395, 6.695], [3.931, 7.094, 2.165], [0.617, 2.735, 10.836], [8.258, 10.662, 1.666], [1.697, 10.664, 10.722], [3.134, 9.029, 7.77], [9.913, 4.615, 2.273], [4.936, 9.434, 10.591], [1.176, 0.681, 7.602]], "O": [[5.38, 6.781, 3.611], [8.693, 3.456, 1.11], [1.212, 8.68, 4.254], [6.241, 7.558, 9.626], [9.788, 3.196, 9.861], [9.165, 1.29, 5.638], [1.686, 10.54, 5.876], [7.37, 1.985, 10.119], [8.097, 5.473, 10.149], [5.623, 2.667, 7.193], [0.559, 1.964, 4.313], [7.943, 4.788, 5.431], [9.217, 7.974, 7.282], [5.473, 5.371, 5.73], [4.809, 7.948, 0.696], [4.369, 2.157, 9.924], [8.394, 7.144, 4.762], [0.937, 0.887, 0.757], [6.189, 8.227, 5.651], [0.852, 9.046, 0.274], [11.163, 2.309, 7.171], [9.396, 3.319, 3.774], [8.929, 0.526, 8.21], [10.656, 6.152, 1.128], [4.413, 10.465, 8.699], [0.253, 5.144, 3.595], [9.156, 0.123, 11.124], [1.397, 8.11, 7.197], [6.885, 0.864, 2.23], [6.689, 10.397, 11.115], [11.173, 2.939, 1.654], [4.388, 2.293, 1.859], [10.398, 4.437, 6.158], [3.59, 8.121, 9.532], [3.912, 5.39, 10.461], [3.711, 8.975, 5.77], [1.828, 10.23, 8.756], [0.882, 4.044, 9.143], [6.441, 0.521, 8.27], [2.92, 6.392, 4.74], [8.221, 5.614, 2.57], [5.667, 4.985, 8.533], [9.291, 8.878, 1.454], [1.592, 11.061, 3.069], [8.122, 9.445, 9.003], [9.893, 7.75, 10.063], [10.952, 7.022, 5.44], [4.15, 7.005, 7.383], [6.085, 3.505, 3.456], [3.034, 1.324, 7.38], [6.041, 3.962, 0.203], [4.179, 0.388, 3.972], [3.686, 8.902, 3.168], [9.661, 9.46, 5.328], [7.395, 9.556, 3.216], [9.912, 5.723, 8.135], [1.883, 7.006, 2.264], [7.599, 6.14, 7.387], [9.852, 0.328, 2.614], [0.976, 1.207, 9.55], [6.415, 1.392, 5.002], [4.032, 5.079, 1.893], [10.914, 10.326, 7.328], [8.124, 3.248, 7.456], [7.555, 10.373, 6.261], [2.336, 3.376, 0.202], [3.514, 10.521, 0.149]], "Ta": [[9.287, 6.101, 6.22], [9.044, 9.947, 7.386], [10.279, 2.68, 5.232], [6.595, 4.411, 7.021], [7.784, 3.731, 10.786], [1.239, 6.655, 3.965], [4.704, 6.485, 9.271], [10.512, 3.892, 8.257], [4.638, 1.312, 8.382], [0.28, 1.175, 2.547], [4.142, 3.723, 0.632], [2.914, 10.225, 4.184], [4.613, 7.187, 5.48], [5.615, 1.664, 3.291], [0.345, 8.954, 5.941], [7.828, 0.195, 9.831], [7.784, 8.927, 4.859], [10.564, 7.915, 0.539]]}}, "structure_relaxed_by_dft": {"cubic_cell_side_angstrom": 11.128, "positions_angstrom": {"Hf": [[8.176, 7.201, 9.024], [6.813, 5.279, 3.814], [7.368, 1.457, 6.706], [3.92, 6.984, 2.071], [0.532, 2.67, 10.774], [8.241, 10.542, 1.682], [1.718, 10.578, 10.645], [3.1, 8.991, 7.65], [9.832, 4.578, 2.231], [4.927, 9.379, 10.465], [1.197, 0.702, 7.534]], "O": [[5.317, 6.72, 3.592], [8.547, 3.44, 1.122], [1.244, 8.608, 4.188], [6.212, 7.674, 9.497], [9.701, 3.18, 9.852], [9.102, 1.318, 5.639], [1.767, 10.447, 5.845], [7.276, 1.968, 10.11], [8.052, 5.52, 10.104], [5.607, 2.712, 7.307], [0.567, 1.965, 4.288], [7.912, 4.742, 5.466], [9.208, 7.989, 7.221], [5.438, 5.281, 5.725], [4.711, 7.555, 0.358], [4.294, 2.147, 9.965], [8.329, 7.086, 4.718], [0.863, 0.814, 0.733], [6.162, 8.127, 5.682], [0.904, 8.952, 0.262], [11.099, 2.315, 7.129], [9.283, 3.312, 3.754], [8.893, 0.578, 8.181], [10.645, 6.022, 1.027], [4.41, 10.391, 8.674], [0.225, 5.087, 3.576], [9.14, 0.129, 11.105], [1.372, 8.058, 7.141], [6.938, 0.86, 2.272], [6.669, 10.3, 11.079], [11.018, 2.868, 1.642], [4.388, 2.218, 1.842], [10.375, 4.443, 6.127], [3.447, 8.131, 9.448], [3.726, 5.219, 10.326], [3.71, 8.869, 5.63], [1.832, 10.19, 8.666], [0.849, 3.995, 9.122], [6.408, 0.51, 8.247], [2.884, 6.284, 4.776], [8.189, 5.641, 2.528], [5.662, 5.113, 8.577], [9.293, 8.766, 1.498], [1.63, 11.006, 3.047], [8.109, 9.443, 8.937], [9.851, 7.763, 9.995], [10.885, 7.006, 5.371], [4.15, 6.996, 7.41], [6.107, 3.532, 3.365], [3.07, 1.341, 7.336], [5.953, 4.005, 0.141], [4.244, 0.339, 3.94], [3.695, 8.856, 2.942], [9.591, 9.427, 5.253], [7.273, 9.44, 3.168], [9.864, 5.723, 8.088], [1.891, 6.913, 2.223], [7.567, 6.194, 7.336], [9.8, 0.239, 2.685], [0.97, 1.178, 9.478], [6.341, 1.524, 5.048], [3.971, 4.993, 1.859], [10.869, 10.336, 7.206], [8.114, 3.297, 7.548], [7.486, 10.361, 6.193], [2.243, 3.277, 0.29], [3.526, 10.406, 0.194]], "Ta": [[9.26, 6.09, 6.19], [8.994, 9.96, 7.3], [10.223, 2.699, 5.19], [6.559, 4.474, 7.09], [7.708, 3.754, 10.701], [1.243, 6.585, 3.936], [4.602, 6.533, 9.431], [10.411, 3.876, 8.217], [4.623, 1.334, 8.396], [0.268, 1.131, 2.538], [4.068, 3.626, 0.583], [2.969, 10.119, 4.082], [4.581, 7.072, 5.507], [5.633, 1.687, 3.263], [0.349, 8.926, 5.869], [7.809, 0.202, 9.811], [7.7, 8.868, 4.828], [10.552, 7.822, 0.53]]}}, "run_times": ["melt and quench on the learned potential PET-MAD-S 1.6 (with VASP's single points, to correct its pressure), 6 runs (96 to 99 atoms): 3,918 to 8,851 s each on 4 vCPUs (AMD EPYC, Intel Xeon).", "r²SCAN+rVV10 relaxation in VASP, 6 runs (96 to 99 atoms): 338 to 1,571 s each on 16 vCPUs (AMD EPYC, Intel Xeon).", "r²SCAN response to a field in VASP, 4 runs (96 to 99 atoms): 1,379 to 2,959 s each on 16 vCPUs (AMD EPYC, Intel Xeon).", "r²SCAN+rVV10 force constants in VASP, 4 runs (96 to 99 atoms): 521 to 605 s each on 16 vCPUs (AMD EPYC, Intel Xeon).", "r²SCAN+rVV10 elastic constants in VASP, 6 runs (96 to 99 atoms): 756 to 2,000 s each on 16 vCPUs (AMD EPYC, Intel Xeon).", "HSE06 levels in VASP, 4 runs (96 to 99 atoms): 270 to 343 s each on 16 vCPUs (AMD EPYC, Intel Xeon).", "r²SCAN optical spectrum in VASP, 4 runs (96 to 99 atoms): 455 to 3,308 s each on 16 vCPUs (AMD EPYC, Intel Xeon).", "r²SCAN response to a field in VASP (again, by damped steps, as the Born charges had missed their sum rule) (96 atoms): 2,935 s on 16 vCPUs (AMD EPYC)."]}